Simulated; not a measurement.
{"formula": "Fe10OF19", "space_group": "P1", "property": "Bader charges", "method": {"name": "r²SCAN+U (U = 2.5 eV on Fe), with Bader's analysis of the density", "program": "our DFT code", "known_error": "In our tests on over 100 crystals, our DFT code's and VASP's mean charges of an element differed by 0.01 e in the median, and by about 0.3 e at most, in perchlorates, where our DFT code's match a calculation with all the electrons."}, "notes": ["Sites are numbered by element in the order of the structure's list, and are given only where an element's atoms differ by 0.05 e or more.", "A Bader charge is not an oxidation state: in a salt it's usually smaller, and in an alloy it also counts how the atoms share the space.", "Our own script averages the atoms' charges, and gives any maximum of the density on a bond between two like atoms of a non-metal or metalloid to those atoms.", "The remaining notes are on the crystal's structure and ground state.", "In our tests on five chlorides and bromides, the gap in r²SCAN with a U was up to 1.5 eV too narrow. We have tested no fluoride, whose gap may be several eV too narrow.", "r²SCAN+U can choose the wrong magnetic order, or give one to a crystal that really has none."], "structure": {"cell": {"a": 4.703, "b": 8.066, "c": 9.961, "alpha": 73.79, "beta": 89.63, "gamma": 89.74}, "sites": [["Fe", "1a", 0, 0, 0], ["Fe", "1a", -0.0054, 0.3764, 0.8127], ["Fe", "1a", 0.4624, 0.0919, 0.724], ["Fe", "1a", 0.4714, 0.2897, 0.1187], ["Fe", "1a", 0.4784, 0.491, 0.5146], ["Fe", "1a", 0.4808, 0.8925, 0.3155], ["Fe", "1a", 0.4836, 0.6859, 0.9125], ["Fe", "1a", 0.9742, 0.79, 0.6178], ["Fe", "1a", 0.973, 0.1902, 0.4202], ["Fe", "1a", 0.9761, 0.5969, 0.2134], ["O", "1a", 0.1757, 0.1376, 0.8478], ["F", "1a", 0.174, 0.9496, 0.436], ["F", "1a", 0.1711, 0.3526, 0.2368], ["F", "1a", 0.1779, 0.55, 0.6336], ["F", "1a", 0.1807, 0.7636, 0.0307], ["F", "1a", 0.2621, 0.0484, 0.1402], ["F", "1a", 0.2823, 0.654, 0.33], ["F", "1a", 0.2713, 0.45, 0.9395], ["F", "1a", 0.2793, 0.2505, 0.535], ["F", "1a", 0.2842, 0.8432, 0.7348], ["F", "1a", 0.6779, 0.3326, 0.6946], ["F", "1a", 0.6889, 0.9215, 0.9008], ["F", "1a", 0.6711, 0.1331, 0.2995], ["F", "1a", 0.6763, 0.532, 0.0964], ["F", "1a", 0.6806, 0.7322, 0.493], ["F", "1a", 0.7707, 0.0301, 0.6011], ["F", "1a", 0.7704, 0.2111, 1.0065], ["F", "1a", 0.7803, 0.4359, 0.3931], ["F", "1a", 0.7848, 0.6203, 0.7969], ["F", "1a", 0.784, 0.8471, 0.1834]], "relaxed_in": "r²SCAN+U (U = 2.5 eV on Fe)", "starting_structure": "a calculated one from the Materials Project"}, "values": {"mean_charges_e": {"Fe": 1.64, "O": -1.21, "F": -0.8}, "charges_of_unlike_sites_e": {"Fe1": 2.01, "Fe2": 1.59, "Fe3": 1.58, "Fe4": 1.61, "Fe5": 1.61, "Fe6": 1.61, "Fe7": 1.61, "Fe8": 1.61, "Fe9": 1.61, "Fe10": 1.61}, "mean_basin_volumes_Å3": {"Fe": 9.6, "O": 14.2, "F": 13.3}}, "ground_state": {"method": "r²SCAN+U", "program": "our DFT code", "energy_above_hull_meV_per_atom": 14, "magnetic_order": "antiferromagnetic"}, "run_times": {"this_property": ["Our DFT code, r²SCAN+U single point with Bader charges (60 atoms, 60 k-points, spin-polarised): 17 min on 16 vCPUs (Intel Xeon)."]}}